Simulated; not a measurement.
{"formula": "Ca12Co7ScO24", "space_group": "C2", "property": "band gap", "method": {"name": "HSE06, without phonons or spin–orbit coupling", "program": "dft", "known_error": "In our tests on 44 magnetic insulators of 3d metals, HSE06 missed the measured gap, mostly an edge of absorption, by 0.7 eV on average, and was usually too wide."}, "notes": ["Whether the gap is direct is left open, since the calculated cell is nearly 2 copies of a smaller one, whose bands it folds together.", "The remaining notes are on the crystal's structure and ground state.", "r²SCAN+U can choose the wrong magnetic order, or give one to a crystal that really has none."], "caution": "The crystal's structure or ground state is in some doubt; see the notes after the results.", "values": {"band_gap_eV": 2.1, "gap_type": null, "least_direct_gap_eV": null, "sizes_of_the_largest_moments_within_atomic_spheres_μB": {"Co": 1.84}}, "structure": {"cell": {"a": 8.717, "b": 9.06, "c": 12.564, "beta": 93.08}, "sites": [["Ca", "2a", 0, 0, 0], ["Ca", "2b", 0, 0.0137, 0.5], ["Ca", "4c", 0.0005, 0.7719, 0.2456], ["Ca", "4c", 0.1783, 0.3206, 0.5685], ["Ca", "4c", 0.1901, 0.3218, 0.0647], ["Ca", "4c", 0.1832, 0.4534, 0.8138], ["Ca", "4c", 0.1871, 0.456, 0.3175], ["Co", "2a", 0, 0.6149, 0], ["Co", "4c", -0.0094, 0.1317, 0.761], ["Co", "4c", 0.2485, 0.6425, 0.1256], ["Co", "4c", 0.2497, 0.1432, 0.3734], ["Sc", "2b", 0, 0.6402, 0.5], ["O", "4c", 0.0576, 0.5453, 0.141], ["O", "4c", 0.0599, 0.54, 0.6496], ["O", "4c", 0.0551, 0.234, 0.8913], ["O", "4c", 0.0653, 0.2445, 0.3977], ["O", "4c", 0.1324, 0.8106, 0.0806], ["O", "4c", 0.1231, 0.8077, 0.5818], ["O", "4c", 0.1271, 0.977, 0.83], ["O", "4c", 0.1189, 0.9855, 0.3231], ["O", "4c", 0.2157, 0.5765, 0.9806], ["O", "4c", 0.2277, 0.5726, 0.4822], ["O", "4c", 0.2223, 0.2072, 0.2288], ["O", "4c", 0.2322, 0.2071, 0.7308]], "relaxed_in": "r²SCAN+U (U = 2.3 eV on Co)", "starting_structure": "a calculated one from the Materials Project"}, "ground_state": {"method": "r²SCAN+U", "program": "dft", "energy_above_hull_meV_per_atom": 36, "band_gap_eV": 0.68, "magnetic_order": "ferromagnetic", "kind_of_order_is_decided_in_this_method": false}, "notes_on_the_results": {"notes": ["The remaining notes are on the crystal's structure and ground state.", "The magnetic order is undecided, since the lowest states are too close to rank with confidence."]}, "run_times": {"this_property": ["HSE06 single point with band energies (44 atoms, 16 k-points, bands at 5 k-points, spin-polarised): 3.5 min on 32 vCPUs (AMD EPYC)."]}}